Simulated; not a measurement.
{"formula": "Ba3Fe2WO9", "space_group": "P6_3mc", "property": "band gap and magnetic moments under pressure", "method": {"name": "r²SCAN+U (U = 2.5 eV on Fe and 3 eV on W), from cells of slightly less and more volume with the shape and atoms relaxed, at 0 K", "program": "dft", "known_error": "In our tests of r²SCAN on nine mostly stiff crystals without moments, the gap's dE/d ln V was on average 1.0 eV from the measured one and its dE/dP 7 meV per GPa, though a soft crystal's error per GPa can be many times that, and those tests say nothing of a magnet's slopes."}, "notes": ["The slopes leave out spin–orbit coupling, which can change them.", "The remaining notes are on the crystal's structure and ground state.", "In our tests on oxides, the gap in r²SCAN with a U missed measured ones by 0.5 eV on average, and was about as often too wide as too narrow.", "r²SCAN+U can choose the wrong magnetic order, or give one to a crystal that really has none."], "caution": "Some of these results are doubtful; see the notes after them.", "structure": {"cell": {"a": 5.778, "c": 14.167}, "sites": [["Ba", "2a", 0, 0, 0], ["Ba", "2b", "1/3", "2/3", 0.147], ["Ba", "2b", "1/3", "2/3", 0.8361], ["Fe", "2a", 0, 0, 0.2389], ["Fe", "2b", "1/3", "2/3", 0.6036], ["W", "2b", "1/3", "2/3", 0.4048], ["O", "6c", 0.1652, 0.8348, 0.6677], ["O", "6c", 0.1724, 0.8276, 0.3333], ["O", "6c", 0.484, 0.516, 0.4922]], "relaxed_in": "r²SCAN+U (U = 2.5 eV on Fe and 3 eV on W)", "starting_structure": "a calculated one from the Materials Project"}, "values": {"gap_slope_with_pressure_meV_per_GPa": null, "gap_slope_with_log_volume_eV": null, "least_direct_gap_slope_with_log_volume_eV": null, "log_moment_slope_with_log_volume": 0.03, "hydrostatic_bulk_modulus_GPa": 129}, "ground_state": {"method": "r²SCAN+U", "program": "dft", "energy_above_hull_meV_per_atom": 0, "band_gap_eV": 2.68, "band_gap_with_spin_orbit_eV": 2.66, "magnetic_order": "antiferromagnetic"}, "notes_on_the_results": {"notes": ["With 2% less and more volume (steps of 0.02 in ln V), and the shape and atoms relaxed, in the same magnetic order, the pressure changes by +2.73 and −2.45 GPa, which is a bulk modulus of 129 GPa. Each 1% of volume changes a by 0.34% and c by 0.32%.", "The r²SCAN+U gap changes by −25 meV when squeezed and by +13 meV when stretched. Those make no single slope. The squeezed side alone gives a dE/d ln V of 1.23 eV and the stretched side 0.65, and neither counts as a result.", "The least direct gap changes by −25 meV when squeezed and by +13 meV when stretched. Those make no single slope. The squeezed side alone gives a dE/d ln V of 1.23 eV and the stretched side 0.65, and neither counts as a result.", "The integral of the spin density's size, which is 0.60 μB per atom, changes by −0.06% when squeezed and by +0.05% when stretched, so d ln m/d ln V is 0.03."]}, "run_times": {"this_property": ["r²SCAN+U relaxation in a fixed cell, 5 runs (30 atoms, 147 k-points, spin-polarised): from 58 s (3 steps) to 1.8 min (6 steps) on 16 vCPUs (AMD EPYC), summing to 7.5 min.", "r²SCAN+U single point with band energies, 3 runs (30 atoms, 147 k-points, bands at 20 k-points, spin-polarised): 37 to 43 s each on 16 vCPUs (AMD EPYC), summing to 1.9 min.", "Together these used 2.5 vCPU-hours."]}}